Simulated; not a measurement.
{"formula": "Cr(C3H6O)2(SCN)2", "space_group": "P-1", "property": "refractive index and optical absorption", "method": {"name": "r²SCAN+rVV10 by independent particles, moved to HSE06's gap, without excitons, local fields, phonons or spin–orbit coupling", "program": "dft", "known_error": "We have no test on magnets, and in our tests on 54 other crystals with direct gaps over 1.2 eV, it missed the refractive index measured below the gap by 3% on average."}, "notes": ["The onsets share the error of HSE06's gap. In our tests on 44 magnetic insulators of 3d metals, HSE06 missed the measured gap, mostly an edge of absorption, by 0.7 eV on average, and was usually too wide.", "The remaining notes are on the crystal's structure and ground state.", "Without a U, the gap in r²SCAN+rVV10 of a compound with moments on an open d shell can be several times too narrow.", "r²SCAN+rVV10 can choose the wrong magnetic order, or give one to a crystal that really has none."], "caution": "Some of these results are doubtful; see the notes after them.", "values": {"refractive_index_at_long_wavelengths": 1.77, "electronic_permittivity": 3.14, "refractive_index_at_589_nm": 1.84, "refractive_index_at_589_nm_by_polarisation": {"at 49° from b": 1.65, "at 22° from c": 1.7, "at 16° from a": 2.13}, "birefringence_at_long_wavelengths": 0.417, "birefringence_at_589_nm": 0.479, "abbe_number": null, "onset_of_direct_absorption_at_1_per_μm_eV": 2.66, "onset_above_band_gap_eV": 0.08, "onset_of_direct_absorption_at_10_per_μm_eV": 3.46, "direct_absorption_at_589_nm_per_μm": 0, "efficiency_of_an_ideal_solar_cell_0.5_μm_thick_by_direct_absorption_percent": 7.5}, "structure": {"cell": {"a": 5.668, "b": 7.584, "c": 7.703, "alpha": 108.22, "beta": 99.58, "gamma": 99.09}, "sites": [["N", "2i", 0.2231, 0.8438, 0.8849], ["H", "2i", 0.0457, 0.7885, 0.5381], ["H", "2i", 0.1009, 0.5748, 0.3979], ["H", "2i", 0.1878, 0.3624, 0.6604], ["H", "2i", 0.3952, 0.6743, 0.1768], ["H", "2i", 0.463, 0.9256, 0.2437], ["H", "2i", 0.4827, 0.8093, 0.4163], ["Cr", "1a", 0, 0, 0], ["C", "2i", -0.0098, 0.3099, 0.6072], ["C", "2i", 0.1182, 0.7961, 0.2814], ["C", "2i", 0.3823, 0.8071, 0.2814], ["C", "2i", 0.3845, 0.7791, 0.8318], ["O", "2i", 0.0139, 0.1295, 0.8056], ["S", "2i", 0.3899, 0.3033, 0.2406]], "relaxed_in": "r²SCAN+rVV10", "starting_structure": "a measured one from the Crystallography Open Database"}, "ground_state": {"method": "r²SCAN+rVV10", "program": "dft", "energy_above_hull_meV_per_atom": 218, "magnetic_order": "antiferromagnetic"}, "notes_on_the_results": {"notes": ["Every transition is moved up by 1.42 eV, which makes the least direct gap 2.59 eV, as in HSE06. That is also its band gap, to within 0.02 eV.", "The transition across r²SCAN+rVV10's least direct gap is forbidden or nearly so: its Kane energy 2|p|²/m is under 0.01 eV. The first transition at that point whose mean Kane energy is 1 eV or more lies 2.94 eV higher.", "Some polarisation reaches 1 per μm at 2.63 eV, and each has done so by 4.00 eV. But they don't all reach it at once until 4.21 eV.", "Up to 10 eV, the mean ε₂, smoothed by 0.1 eV, has 9 peaks, of which the lowest in energy and the most prominent are 0.26 at 2.8 eV, 1.5 at 3.6 eV, 3.5 at 6.2 eV and 2.8 at 7.7 eV.", "The mean index rises by 0.0772 from 656 to 486 nm, for an Abbe number of 10.8, which doesn't count, since the crystal absorbs at or near those wavelengths.", "Sunlight (AM1.5G) offers 5.3 mA/cm² above the band gap of 2.58 eV, of which a film 500 nm thick on a mirror, with no reflection at its front, absorbs 3.6. With only the radiative loss of a perfect absorber with that gap, a film's efficiency would be 7.5%. That is as uncertain as the absorption near the edge.", "The shift exceeds the gap that it corrects, so the strength of the absorption near the edge is uncertain. Where that absorption is strong, the index is uncertain too, even at long wavelengths. In a magnet one shift for all transitions is crude, and those within an ion's own shell, which colour many such crystals, are missing. Local fields would lower the index and the absorption most for light polarised perpendicular to its chains.", "The remaining notes are on the crystal's structure and ground state.", "Its volume ends 6% smaller than in the measured structure from which it began. The calculation leaves out thermal and zero-point expansion."]}, "run_times": {"this_property": ["HSE06 single point with band energies (54 atoms, 18 k-points, bands at 6 k-points, spin-polarised): 49 s on 32 vCPUs (AMD EPYC).", "r²SCAN+rVV10 single point with independent-particle optics (54 atoms, 75 k-points, 242 bands, k·p interpolation between the k-points, spin-polarised): 2.5 min on 16 vCPUs (AMD EPYC).", "r²SCAN+rVV10 single point with independent-particle optics (54 atoms, 75 k-points, 1 k-point for the optics, 76 empty bands, spin-polarised): 77 s on 16 vCPUs (AMD EPYC).", "Together these used 87 vCPU-minutes."]}}